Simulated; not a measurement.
{"reaction": "[Pb(H₂O)₆]²⁺ + C₂H₇NO ⇌ [Pb(C₂H₇NO)(H₂O)₃]²⁺ + 3 H₂O", "what": "Binding of C₂H₇NO, to give Pb(II) with 1 × ethanolamine, at a net charge of +2", "ligand": {"name": "ethanolamine", "as_a_neutral_molecule": "C₂H₇NO", "SMILES_without_its_movable_protons,_and_with_its_donors_numbered": "[NH2:1]CC[O-:2]"}, "about": "An equilibrium in water at 25 °C and infinite dilution, of the sort that decides what wet etches, cleans and polishes dissolve and keep in solution. A complex here has one central atom, and is given in its lowest form found, with whatever number of bound waters that has. Ions and ligands are crossed to fill series, so many of these species would really precipitate, polymerise or react further, or form too slowly to be seen, and none of that is considered.", "series": ["Binding of C₂H₇NO, to give M(II) with 1 × ethanolamine, at a net charge of +2", "Binding of L, with a charge of 0, to give Pb(II) with 1 × L, at a net charge of +2", "Binding of C₂H₇NO, to give Pb(II) with n × ethanolamine, at a net charge of +2"], "method": {"solvent": "There are two models of the water, both inside a continuum. The fuller one gives each solute 12 explicit outer waters, beyond any that are bound to its centre. The other has no outer waters. The continuum has no hydrogen bonds, and hydrates small or highly charged ions too weakly, so without outer waters a reaction that neutralises charge is often too favourable by many powers of ten.", "structures": "The learned potential OrbMol-v2, with a cheap continuum and corrections from DFT, searched the number of bound waters, the donors, the protons' places, the shape and the conformation. The lowest forms were then relaxed in B3LYP-D4 by PySCF, in C-PCM water with SMD's radii, with def2-SVP on H to F, def2-TZVP on heavier atoms (less the main groups' f functions), and diffuse functions on N, chalcogens and halogens. They were ranked by their free energy in ωB97M-V, the main method, less 8 kJ/mol for each bound water, which is our estimate of its gain from outer waters. The lowest was given outer waters, as were any close second and any likely form with one or two more bound waters, which may last only among outer ones. The lowest of those was then taken, by that method and the potential's vibrations, or by DFT's own where those were in doubt. It's used in every method. The model with no outer waters uses the form from which that cluster was begun, which needn't be its own lowest. Except under its clusters, a species is described below as it is with no outer waters.", "outer_waters": "The learned potential searched about 250 arrangements of the outer waters on that form, and B3LYP-D4 relaxed the whole of the likeliest cluster in which the solute keeps its protons and ligands. Its vibrations are from one-sided differences of DFT's forces, less the potential's estimate of their anharmonic error. A solute X has the chemical potential of X(H₂O)₁₂, less that of (H₂O)₁₂ at a twelfth of the liquid's concentration. One minimum so stands for the liquid's many arrangements. Bound waters may come off as it relaxes, which leaves more than 12 outer ones, and those further ones are subtracted at water's own chemical potential. The solute's conformation isn't searched again among the waters, so it may keep an inner hydrogen bond that they would really open. A free ligand, or an ion with only water's ligands, usually has the mean of two or three independent searches. Any CCSD(T) value with outer waters is ωB97M-V's, plus what CCSD(T) changes in the reaction without them, in which each proton is for this counted as H₃O⁺ less H₂O. There is none if a species has another form among the waters.", "free_energies": "All methods share the terms for nuclear motion: a rigid rotor with B3LYP-D4's unscaled harmonic vibrations, from differences of its forces, with Grimme's free-rotor entropy for modes under about 100 cm⁻¹. Small imaginary wavenumbers, which waters' nearly free turns often give, count as real. The terms include the spin's multiplicity and the symmetry number, which for a complex and its clusters is that of its donors on the nearest ideal polyhedron, halved if it's chiral and its ligand isn't. A linear complex has the whole molecule's, if that is larger. Other forms, conformers and orbital degeneracy aren't counted. Solutes are at 1 mol/L, and water is the pure liquid.", "energies": "Final energies are single points by PySCF, in the def2-TZVPD basis with density fitting, in SMD's continuum of water at 25 °C, with SMD18's radii for Br and I and at least 2 Å for each metal. Elements past Kr have def2's scalar-relativistic core potentials, and there is no other relativity, no spin–orbit coupling and no counterpoise correction. The second continuum is C-PCM, with 1.2 times the van der Waals radii (1.32 Å for H, and at least 2.4 Å for metals) and no surface tensions. The values in a vacuum are on the same structures. There most ions with two or more negative charges don't bind their last electrons, which only the basis holds in. CCSD(T) is a composite estimate of its basis limit in a vacuum, with ωB97M-V's solvation energy added: Hartree–Fock in quadruple zeta, MP2's correlation extrapolated from triple and quadruple zeta (both by PySCF), and Psi4's DLPNO-CCSD(T) less its local MP2 in triple zeta, with its normal cut-offs, but for a tight one on pairs and looser ones on triples. The bases are jun-cc-pV(n+d)Z for H, B to F and Al to Cl, cc-pwCVnZ for the d block, and aug-cc-pwCVnZ less its highest diffuse shell for the heavier p block, with core potentials from Cu on. The d block's outer cores and the heavier p block's d shells are correlated, and other cores are frozen. On 14 small reactions of ours, the local approximation was 0.014 eV (0.6% of their mean size) from canonical CCSD(T) on average, and at most 0.04 eV (3%), and bound every complex a little too weakly.", "water": "With outer waters, a water molecule's chemical potential is the step from (H₂O)₁₂ to (H₂O)₁₃, by the means of about 16 searches of each. Without them, it's that of one molecule in the continuum, at 55.34 mol/L.", "properties": "Charges, spins and Wiberg's bond orders are of ωB97M-V's orbitals in SMD, in intrinsic atomic orbitals that are built on the free atoms' Hartree–Fock orbitals. The frontier levels are that calculation's too, where the lowest empty one is often a diffuse state, and the dipole is about the centre of mass.", "tests": "Of 464 species that were searched again with twice the starts, 13 came out over 14 kJ/mol lower with outer waters, which is 2.5 powers of ten in a constant, and 13 as much higher. The largest fall was 25 kJ/mol. Of 925 searches of outer waters on ions that had several, 1 ended over 25 kJ/mol above their middle one, or the lower of two. Such a stray is left out, but wouldn't be noticed in a complex with a ligand, which nearly always has only one. In 189 reactions with no outer waters, ωB97M-V/def2-QZVPPD was 2.9 kJ/mol from the main method on average (4.2% of their free energies' mean size). In 189 reactions with no outer waters, ωB97M-V by Psi4 was 0.9 kJ/mol from the main method on average (1.3% of their free energies' mean size).", "runs": "The runs below include those on rival forms, whose warnings needn't apply to the forms that are used."}, "doubts": ["Some of these results are doubtful; see the notes after them."], "results": [{"model": "with 12 outer waters", "equation": "[Pb(H₂O)₆]²⁺ + C₂H₇NO ⇌ [Pb(C₂H₇NO)(H₂O)₃]²⁺ + 3 H₂O", "known_error": "Against 553 binding constants that were measured, or follow from measured constants, ωB97M-V's values with 12 outer waters were 2.5 powers of ten off on average (50% of their mean size), with a mean error of +1.8. The other methods' average misses were: PBE0-D3(BJ) 3.3, r²SCAN-D4 2.9, CCSD(T) 2.5 (on 131). Between like-charged cases that differ only in the ion or the ligand, the 2741 changes were off by 67% of their measured mean size, and 92% of the 1754 of a power of ten or more had the right sign. Within one oxidation state, the 2708 changes were off by 67% of their measured mean size, and 92% of the 1736 of a power of ten or more had the right sign. The check of ωB97M-V, whose marks were 2 powers of ten, 50% and 85%, was missed. For the 172 with a ligand that we class, like this one, as binding by two donors, the mean error was +2.3, with a standard deviation of 1.8. For the 78 with this case's charges, the mean error was +2.4, with a standard deviation of 1.8. For the 24 with this ion, the mean error was +0.6, with a standard deviation of 2.6. Too few have this ligand to give an error for those.", "scatter": "Independent searches of one solute's outer waters scatter by about 6 kJ/mol, which here is a standard deviation of about 1.4 in the value.", "log₁₀ K of binding": {"ωB97M-V": 3.3, "PBE0-D3(BJ)": 3.1, "r²SCAN-D4": 2.4}, "agreement": "The 3 methods agree in sign, and span 0.9, or 27% of ωB97M-V's value. They share the structures and the model of the water, whose errors aren't in that spread."}, {"model": "with no outer waters", "equation": "[Pb(H₂O)₆]²⁺ + C₂H₇NO ⇌ [Pb(C₂H₇NO)(H₂O)₄]²⁺ + 2 H₂O", "known_error": "Against 553 binding constants that were measured, or follow from measured constants, ωB97M-V's values with no outer waters were 9.3 powers of ten off on average (185% of their mean size), with a mean error of +9.3. The other methods' average misses were: PBE0-D3(BJ) 10.0, r²SCAN-D4 10.1, LC-ωPBE-D3(BJ) 10.4, CCSD(T) 9.1 (on 188). Between like-charged cases that differ only in the ion or the ligand, the 2741 changes were off by 121% of their measured mean size, and 93% of the 1754 of a power of ten or more had the right sign. Within one oxidation state, the 2708 changes were off by 120% of their measured mean size, and 93% of the 1736 of a power of ten or more had the right sign. The check of ωB97M-V, whose marks were 2 powers of ten, 50% and 85%, was missed. For the 172 with a ligand that we class, like this one, as binding by two donors, the mean error was +9.8, with a standard deviation of 4.6. For the 78 with this case's charges, the mean error was +4.3, with a standard deviation of 3.5. For the 24 with this ion, the mean error was +7.2, with a standard deviation of 5.2. Too few have this ligand to give an error for those.", "log₁₀ K of binding": {"ωB97M-V": 5.5, "PBE0-D3(BJ)": 6.2, "r²SCAN-D4": 5.5, "LC-ωPBE-D3(BJ)": 6.8, "CCSD(T)": 6.3}, "agreement": "The 5 methods agree in sign, and span 1.3, or 24% of ωB97M-V's value. They share the structures and the model of the water, whose errors aren't in that spread.", "in_another_continuum": {"ωB97M-V in C-PCM": 8.7}}], "free_energy's_parts_kJ_per_mol": {"ωB97M-V energy in a vacuum": -101.0, "ωB97M-V SMD solvation": 70.1, "B3LYP-D4 nuclear motion, with spin and symmetry": -0.5, "total with no outer waters": -31.4, "ωB97M-V change to the model with outer waters": 12.6, "total with 12 outer waters": -18.8}, "species": [{"species": "[Pb(H₂O)₆]²⁺", "spin": "singlet", "coordination_number": 6, "shape": "distorted pentagonal pyramidal", "bonds_to_the_centre": [{"donor": "H₂O", "B3LYP-D4_lengths_Å": [2.496, 2.624, 2.641, 2.651, 2.682, 2.748], "ωB97M-V_bond_orders": [0.26, 0.2, 0.2, 0.19, 0.18, 0.15]}], "ωB97M-V_charges_e": {"Pb": 1.35, "H₂O, on average": 0.11}, "most_positive_proton": {"on": "O", "ωB97M-V_charge_e": 0.43, "B3LYP-D4_bond_length_Å": 0.972}, "ωB97M-V_levels_eV": {"highest filled": -10.929, "lowest empty": 0.47}, "ωB97M-V_dipole_D": 7.43, "ωB97M-V_SMD_solvation_energy_kJ_per_mol": -942.1, "CCSD_T1_diagnostic": 0.0107, "B3LYP-D4_zero_point_energy_kJ_per_mol": 370.8, "symmetry_number": 5, "searched": {"relaxations by the learned potential": 264, "constitutions ranked by DFT": 13, "forms that DFT began to relax": 8}, "other_forms": [{"form": "[Pb(H₂O)₅]²⁺", "spin": "singlet", "shape": "square pyramidal", "donors": {"H₂O": 5}, "free_energy_above_it_with_no_outer_waters_kJ_per_mol": {"ωB97M-V": -4.6, "PBE0-D3(BJ)": -6.3, "r²SCAN-D4": -2.1, "LC-ωPBE-D3(BJ)": -7.9}}, {"form": "[Pb(H₂O)₄]²⁺", "spin": "singlet", "shape": "seesaw", "donors": {"H₂O": 4}, "free_energy_above_it_with_no_outer_waters_kJ_per_mol": {"ωB97M-V": -4.3, "PBE0-D3(BJ)": -5.6, "r²SCAN-D4": 0.9, "LC-ωPBE-D3(BJ)": -10.1}}, {"form": "[Pb(H₂O)₃]²⁺", "spin": "singlet", "shape": "trigonal pyramidal", "donors": {"H₂O": 3}, "free_energy_above_it_with_no_outer_waters_kJ_per_mol": {"ωB97M-V": -1.7, "PBE0-D3(BJ)": -2.8, "r²SCAN-D4": 7.3, "LC-ωPBE-D3(BJ)": -9.8}}], "forms_compared_with_outer_waters": {"about": "Each is from its own search, and as DFT left it. Their free energies are by ωB97M-V and the learned potential's vibrations, and are unsure by about 10 kJ/mol. ", "forms": [{"form": "[Pb(H₂O)₆]²⁺", "spin": "singlet", "shape": "pentagonal pyramidal", "donors": {"H₂O": 6}, "free_energy_kJ_per_mol": 0}, {"form": "[Pb(H₂O)₅]²⁺", "spin": "singlet", "shape": "square pyramidal", "donors": {"H₂O": 5}, "free_energy_kJ_per_mol": 2}, {"form": "[Pb(H₂O)₇]²⁺", "spin": "singlet", "shape": "pentagonal bipyramidal", "donors": {"H₂O": 7}, "free_energy_kJ_per_mol": 9}]}, "its_clusters_with_outer_waters": [{"hydrogen_bonds_given_to_the_outer_waters": 11, "hydrogen_bonds_taken_from_them": 6, "ωB97M-V_charge_on_them_e": 0.38, "B3LYP-D4_bonds_to_the_centre_Å": {"H₂O": [2.484, 2.65, 2.679, 2.708, 2.711, 2.745]}, "ωB97M-V_chemical_potential_less_that_with_no_outer_waters_kJ_per_mol": 3.3}, {"its_form_in_this_cluster": {"form": "[Pb(H₂O)₅]²⁺", "spin": "singlet", "shape": "square pyramidal", "donors": {"H₂O": 5}}, "hydrogen_bonds_given_to_the_outer_waters": 10, "hydrogen_bonds_taken_from_them": 4, "ωB97M-V_charge_on_them_e": 0.47, "B3LYP-D4_bonds_to_the_centre_Å": {"H₂O": [2.477, 2.546, 2.612, 2.627, 2.678]}, "ωB97M-V_chemical_potential_less_that_with_no_outer_waters_kJ_per_mol": 5.2}]}, {"species": "C₂H₇NO", "spin": "singlet", "the_ligands'_movable_protons_are_on": {"alcohol O": 1}, "most_positive_proton": {"on": "O", "ωB97M-V_charge_e": 0.397, "B3LYP-D4_bond_length_Å": 0.97}, "ωB97M-V_most_negative_donor's_charge_e": -0.72, "ωB97M-V_levels_eV": {"highest filled": -9.259, "lowest empty": 1.244}, "ωB97M-V_dipole_D": 1.69, "ωB97M-V_SMD_solvation_energy_kJ_per_mol": -39.8, "CCSD_T1_diagnostic": 0.0097, "B3LYP-D4_zero_point_energy_kJ_per_mol": 255.5, "symmetry_number": 1, "searched": {"relaxations by the learned potential": 132, "constitutions ranked by DFT": 2, "forms that DFT began to relax": 4}, "its_clusters_with_outer_waters": [{"hydrogen_bonds_given_to_the_outer_waters": 1, "hydrogen_bonds_taken_from_them": 3, "ωB97M-V_charge_on_them_e": -0.17, "ωB97M-V_chemical_potential_less_that_with_no_outer_waters_kJ_per_mol": 5.1}, {"hydrogen_bonds_given_to_the_outer_waters": 2, "hydrogen_bonds_taken_from_them": 3, "ωB97M-V_charge_on_them_e": -0.16, "ωB97M-V_chemical_potential_less_that_with_no_outer_waters_kJ_per_mol": 7.3}, {"hydrogen_bonds_given_to_the_outer_waters": 1, "hydrogen_bonds_taken_from_them": 2, "ωB97M-V_charge_on_them_e": -0.12, "ωB97M-V_chemical_potential_less_that_with_no_outer_waters_kJ_per_mol": 11.8}]}, {"species": "[Pb(C₂H₇NO)(H₂O)₄]²⁺", "spin": "singlet", "coordination_number": 6, "shape": "distorted pentagonal pyramidal", "bonds_to_the_centre": [{"donor": "amine N of C₂H₇NO", "B3LYP-D4_lengths_Å": [2.471], "ωB97M-V_bond_orders": [0.4]}, {"donor": "alcohol OH of C₂H₇NO", "B3LYP-D4_lengths_Å": [2.741], "ωB97M-V_bond_orders": [0.15]}, {"donor": "H₂O", "B3LYP-D4_lengths_Å": [2.632, 2.639, 2.691, 2.721], "ωB97M-V_bond_orders": [0.2, 0.2, 0.17, 0.16]}], "ωB97M-V_charges_e": {"Pb": 1.27, "C₂H₇NO": 0.35, "H₂O, on average": 0.09}, "the_ligands'_movable_protons_are_on": {"alcohol O, bound to the centre": 1}, "most_positive_proton": {"on": "O", "ωB97M-V_charge_e": 0.424, "B3LYP-D4_bond_length_Å": 0.971}, "ωB97M-V_levels_eV": {"highest filled": -10.248, "lowest empty": 0.543}, "ωB97M-V_dipole_D": 3.39, "ωB97M-V_SMD_solvation_energy_kJ_per_mol": -850.3, "CCSD_T1_diagnostic": 0.011, "B3LYP-D4_zero_point_energy_kJ_per_mol": 511.4, "symmetry_number": 1, "searched": {"relaxations by the learned potential": 352, "constitutions ranked by DFT": 50, "forms that DFT began to relax": 13}, "other_forms": [{"form": "[Pb(C₂H₇NO)(H₂O)₃]²⁺", "spin": "singlet", "shape": "square pyramidal", "donors": {"amine N of C₂H₇NO": 1, "alcohol OH of C₂H₇NO": 1, "H₂O": 3}, "the_ligands'_movable_protons_are_on": {"alcohol O, bound to the centre": 1}, "free_energy_above_it_with_no_outer_waters_kJ_per_mol": {"ωB97M-V": -2.0, "PBE0-D3(BJ)": -4.3, "r²SCAN-D4": 0.6, "LC-ωPBE-D3(BJ)": -6.5}}, {"form": "[Pb(C₂H₇NO)(H₂O)₂]²⁺", "spin": "singlet", "shape": "seesaw", "donors": {"amine N of C₂H₇NO": 1, "alcohol OH of C₂H₇NO": 1, "H₂O": 2}, "the_ligands'_movable_protons_are_on": {"alcohol O, bound to the centre": 1}, "free_energy_above_it_with_no_outer_waters_kJ_per_mol": {"ωB97M-V": -7.5, "PBE0-D3(BJ)": -9.4, "r²SCAN-D4": -3.2, "LC-ωPBE-D3(BJ)": -13.9}}], "B3LYP-D4_harmonic_wavenumbers_cm⁻¹": "3 34 50 62 66 74 79 85 104 114 122 125 153 158 178 191 208 216 271 299 322 332 334 340 364 373 375 406 423 487 543 598 872 887 1001 1019 1071 1097 1176 1228 1292 1320 1394 1442 1453 1483 1563 1565 1577 1582 1586 3042 3059 3098 3126 3472 3549 3680 3752 3754 3760 3785 3814 3831 3834 3839", "B3LYP-D4_atoms_Å": "Pb 0.000 0.000 0.000; N -2.219 -0.551 0.939; C -3.175 0.570 1.042; C -3.246 1.347 -0.257; O -1.937 1.862 -0.542; H -2.063 -0.972 1.859; H -2.599 -1.291 0.342; H -4.184 0.208 1.294; H -2.840 1.231 1.854; H -3.577 0.694 -1.083; H -3.967 2.174 -0.154; O 0.612 -0.826 2.423; O -1.314 -0.961 -2.143; O 0.110 -2.636 -0.015; O -0.236 2.121 1.687; H -0.869 2.556 1.086; H -0.712 -1.042 -2.901; H 1.470 -1.279 2.452; H -0.144 -3.032 0.835; H -0.547 -2.967 -0.650; H -2.002 -0.344 -2.442; H 0.714 -0.059 3.010; H 0.559 2.677 1.665; H -1.915 2.240 -1.435", "forms_compared_with_outer_waters": {"about": "Each is from its own search, and as DFT left it. Their free energies are by ωB97M-V and the learned potential's vibrations, and are unsure by about 10 kJ/mol. ", "forms": [{"form": "[Pb(C₂H₇NO)(H₂O)₃]²⁺", "spin": "singlet", "shape": "square pyramidal", "donors": {"amine N of C₂H₇NO": 1, "alcohol OH of C₂H₇NO": 1, "H₂O": 3}, "the_ligands'_movable_protons_are_on": {"alcohol O, bound to the centre": 1}, "free_energy_kJ_per_mol": 0}, {"form": "[Pb(C₂H₇NO)(H₂O)₄]²⁺", "spin": "singlet", "shape": "pentagonal pyramidal", "donors": {"amine N of C₂H₇NO": 1, "alcohol OH of C₂H₇NO": 1, "H₂O": 4}, "the_ligands'_movable_protons_are_on": {"alcohol O, bound to the centre": 1}, "free_energy_kJ_per_mol": 11}, {"form": "[Pb(C₂H₇NO)(H₂O)₂]²⁺", "spin": "singlet", "shape": "seesaw", "donors": {"amine N of C₂H₇NO": 1, "alcohol OH of C₂H₇NO": 1, "H₂O": 2}, "the_ligands'_movable_protons_are_on": {"alcohol O, bound to the centre": 1}, "free_energy_kJ_per_mol": 15}]}, "its_clusters_with_outer_waters": [{"its_form_in_this_cluster": {"form": "[Pb(C₂H₇NO)(H₂O)₃]²⁺", "spin": "singlet", "shape": "square pyramidal", "donors": {"amine N of C₂H₇NO": 1, "alcohol OH of C₂H₇NO": 1, "H₂O": 3}, "the_ligands'_movable_protons_are_on": {"alcohol O, bound to the centre": 1}}, "hydrogen_bonds_given_to_the_outer_waters": 9, "hydrogen_bonds_taken_from_them": 4, "ωB97M-V_charge_on_them_e": 0.3, "B3LYP-D4_bonds_to_the_centre_Å": {"amine N of C₂H₇NO": [2.49], "alcohol OH of C₂H₇NO": [2.664], "H₂O": [2.585, 2.599, 2.605]}, "ωB97M-V_chemical_potential_less_that_with_no_outer_waters_kJ_per_mol": 6.8}], "the_first_cluster's_B3LYP-D4_atoms_Å": "Pb 0.000 0.000 0.000; N -1.647 -0.411 1.822; C -2.510 0.733 2.172; C -2.997 1.449 0.927; O -1.839 1.914 0.233; H -1.135 -0.733 2.646; H -2.217 -1.203 1.512; H -3.378 0.408 2.769; H -1.922 1.433 2.783; H -3.574 0.766 0.280; H -3.643 2.295 1.210; O 1.615 -0.256 2.028; O -1.848 -1.265 -1.320; O 0.715 -2.481 0.135; O 0.284 3.387 1.228; H -0.553 2.912 1.036; H -1.368 -1.957 -1.831; H 2.460 -0.580 1.646; H 0.220 -2.941 0.858; H 0.405 -2.900 -0.704; H -2.248 -0.635 -1.977; H 1.753 0.611 2.488; H 0.680 2.915 1.996; H -2.032 2.294 -0.657; O 0.961 3.183 -1.439; H 0.851 3.219 -0.456; H 1.491 2.388 -1.604; O -2.885 0.560 -3.007; H -2.746 0.364 -3.946; H -2.399 1.402 -2.841; O -0.267 0.551 5.058; H -1.204 0.756 4.921; H -0.149 -0.358 4.695; O -1.626 2.887 -2.270; H -1.960 3.748 -2.564; H -0.663 3.018 -2.061; O 0.425 -1.884 3.886; H -0.087 -2.539 3.368; H 0.945 -1.389 3.209; O -0.865 -3.632 2.057; H -1.712 -3.469 1.580; H -0.799 -4.594 2.154; O -0.429 -3.458 -2.152; H -1.034 -4.193 -1.872; H 0.012 -3.749 -2.963; O 3.363 -1.749 0.517; H 3.892 -2.434 0.953; H 2.489 -2.169 0.340; O -3.017 -3.003 0.420; H -3.952 -2.851 0.622; H -2.753 -2.313 -0.240; O 1.388 2.031 3.391; H 0.782 1.598 4.039; H 2.096 2.472 3.916; O -2.182 -5.210 -1.040; H -2.608 -4.505 -0.499; H -2.884 -5.545 -1.619; O 3.387 3.272 4.845; H 4.268 2.922 4.634; H 3.452 4.221 4.653"}], "notes_on_the_results": {"doubts": ["[Pb(C₂H₇NO)(H₂O)₄]²⁺: In a cluster with outer waters: It has an imaginary wavenumber of 102i cm⁻¹, which was counted as real, so it may not be a minimum."]}, "run_times": ["a search by a learned potential (OrbMol-v2, with a cheap continuum), with single points by B3LYP-D4 in C-PCM water in PySCF, 4 runs (3 to 27 atoms): 18 to 615 s each on 8 vCPUs (AMD EPYC).", "relaxation of the likeliest forms by B3LYP-D4 in C-PCM water, in PySCF, 5 runs (13 to 30 atoms): 160 to 794 s each on 8 vCPUs (AMD EPYC, Intel Xeon).", "a search by a learned potential (OrbMol-v2, with a cheap continuum), with single points and forces by B3LYP-D4 in C-PCM water in PySCF, 2 runs (22 to 30 atoms): 365 to 839 s each on 8 vCPUs (AMD EPYC).", "relaxation of the likeliest forms by B3LYP-D4 in C-PCM water, in PySCF, 2 runs (3 to 11 atoms): 17 to 141 s each on 4 vCPUs (AMD EPYC, Intel Xeon).", "vibrations by B3LYP-D4 in C-PCM water, in PySCF, 5 runs (3 to 13 atoms): 5 to 364 s each on 4 vCPUs (AMD EPYC, Intel Xeon).", "def2-TZVPD single points in PySCF, in four functionals in SMD water, and in ωB97M-V also in C-PCM and a vacuum, 19 runs (3 to 27 atoms): 11 to 856 s each on 4 vCPUs (AMD EPYC, Intel Xeon).", "vibrations by B3LYP-D4 in C-PCM water, in PySCF, 5 runs (16 to 24 atoms): 172 to 494 s each on 16 vCPUs (AMD EPYC, Intel Xeon).", "a search for forms with more bound waters by a learned potential (OrbMol-v2, with a cheap continuum), with single points by B3LYP-D4 in C-PCM water in PySCF, 2 runs (22 to 27 atoms): 85 s each on 8 vCPUs (AMD EPYC).", "a search of outer waters by a learned potential (OrbMol-v2, with a cheap continuum), 12 runs (47 to 63 atoms): 512 to 1,285 s each on 32 vCPUs (AMD EPYC, Intel Xeon).", "relaxation with outer waters by B3LYP-D4 in C-PCM water, in PySCF, 12 runs (47 to 63 atoms): 538 to 1,927 s each on 16 vCPUs (AMD EPYC, Intel Xeon).", "def2-TZVPD single points in PySCF, in three functionals in SMD water, 8 runs (47 to 55 atoms): 525 to 1,250 s each on 16 vCPUs (AMD EPYC, Intel Xeon).", "def2-TZVPD single points in PySCF, in three functionals in SMD water, 4 runs (58 to 63 atoms): 743 to 1,084 s each on 32 vCPUs (AMD EPYC, Intel Xeon).", "vibrations with outer waters by B3LYP-D4 in C-PCM water, in PySCF, 10 runs (47 to 60 atoms): 1,372 to 2,242 s each on 32 vCPUs (AMD EPYC, Intel Xeon)."]}